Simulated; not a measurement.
{"formula": "SrEuMnSe3", "space_group": "Cmcm", "property": "magnetic ground state among collinear orders", "method": {"name": "r²SCAN+rVV10", "program": "dft", "known_error": "On insulators without a U in our tests, it told rightly whether a magnet has a net moment or is an antiferromagnet in 124 of 135, missed measured ordered moments by 0.4 μB on average, and gave an order to 9 of 22 that really have none. Its competing phases and elements may have used any of our builds. Put on one zero, their energies agreed within 0.13 meV per atom in nine of ten, but about one magnetic run in fifty ended in another state."}, "notes": ["The moments are spins alone, and a site's is that within a sphere whose radius is about 0.4 of its atom's shortest bond.", "r²SCAN can make the volume of a compound of divalent Eu 5% too small.", "r²SCAN puts europium's filled 4f states too high, so the real gap may be much wider than r²SCAN's."], "caution": "Some of these results are doubtful; see the notes after them.", "structure": {"cell": {"a": 4.205, "b": 13.639, "c": 11.358}, "sites": [["Sr", "4c", 0, 0.2469, 0.25], ["Eu", "4a", 0, 0, 0], ["Mn", "4c", 0, 0.5281, 0.25], ["Se", "4c", 0, 0.9205, 0.25], ["Se", "8f", 0, 0.3566, 0.5804]], "relaxed_in": "r²SCAN+rVV10", "starting_structure": "a calculated one from the Open Quantum Materials Database"}, "values": {"magnetic_order": "antiferromagnetic", "kind_of_order_is_decided_in_this_method": true, "net_moment_μB_per_formula_unit": 0.0, "site_moments_μB": {"Eu": [6.8, -6.8], "Mn": [4.08, -4.08]}, "list_of_orders": [{"order": "the ground state's order (spins opposed in all of the Mn–Mn pairs at 4.22 Å, none at 5.77 Å, 3/4 at 7.15 Å, half of the Eu–Mn pairs at 3.57 Å and half at 7.03 Å)", "energy_meV_per_magnetic_atom": -61}, {"order": "spins opposed in none of the Mn–Mn pairs at 4.22 Å, none at 5.77 Å, half at 7.15 Å, all of the Eu–Mn pairs at 3.57 Å and none at 7.03 Å", "energy_meV_per_magnetic_atom": -57}, {"order": "Eu opposed to Mn (spins opposed in none of the Mn–Mn pairs at 4.22 Å, none at 5.77 Å, none at 7.15 Å, all of the Eu–Mn pairs at 3.57 Å and all at 7.03 Å)", "energy_meV_per_magnetic_atom": -56}, {"order": "parallel spins", "energy_meV_per_magnetic_atom": 0}]}, "ground_state": {"method": "r²SCAN+rVV10", "program": "dft", "energy_above_hull_meV_per_atom": 67}, "notes_on_the_results": {"notes": ["By their coarse meshes of k-points, the list's energies can be several meV off.", "Mn spins are opposed in all of the Mn–Mn pairs at 4.21 Å and in none at 5.73 Å. Eu spins are opposed in all of the Eu–Eu pairs at 4.21 Å and in all at 5.68 Å.", "This is the lowest state found from 11 collinear starts. The list's distances and energies, per Eu or Mn atom, are from rougher runs with fewer k-points, on the structure relaxed from parallel spins. With the two compared states relaxed and with the full k-points, this state lies 63 meV per Eu or Mn atom below parallel spins. The list leaves out further states, from −51 up."]}}